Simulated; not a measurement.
{"property": "core-level binding energies and their shifts (XPS)", "surface": "bare Ta(110)", "species": "What this step leaves on the surface.", "step": "Dissociative adsorption, on bare Ta(110): AlCl₃ monomer dissociates at its bond to Cl", "equation": "AlCl₃ → AlCl₂* + Cl*", "notation": "A star marks what is bound to the surface. AlCl₃ arrives as a monomer. Such compounds can form dimers or chains, and the energies leave out what it takes to part those.", "molecules": ["AlCl₃, aluminium trichloride"], "structure_from": "r²SCAN+rVV10 in our DFT code relaxed it, after a search with a learned potential. In that functional the step's energy is -3.68 eV, where a negative one is downhill. That doesn't show that the step occurs, and the product may have lower forms.", "series": ["Core levels after a step on several surfaces: AlCl₃ monomer dissociates at its bond to Cl, changing the surface", "Core levels after a step on bare Ta(110): MCl₃ dissociates at its bond to Cl, changing the central atom M", "Core levels after a step on bare Ta(110): AlL₃ dissociates at its bond to L, changing the ligand L"], "slab": "The slab was cut from the bulk crystal, with 4 atomic layers. The lowest 2 are held at the bulk's places. Here its cell has 64 Ta, Al and 3 Cl in all, on 1.23 nm², which makes 0.81 of the added species per nm².", "definition": "A binding energy is the energy that takes one electron out of that atom's core shell, with the other electrons relaxed and the nuclei held, as in the main line of an X-ray photoelectron spectrum (XPS). It counts from the Fermi level. For a shift from a gas, the clean face's work function is added. A shift is this line less the other, so that a positive one is a higher binding energy. Its initial-state part is the change in the depth of the shell's Kohn–Sham level without a hole, and its final-state part is the rest, which is negative where the hole is better screened. Satellites, multiplets and vibrations are left out.", "method": "Plane-wave PAW DFT in VASP 6.6.1, in r²SCAN, RPBE and PBEsol, all on that one structure, with a cutoff of 450 eV, real-space projectors, Gaussian smearing of 0.15 eV, a shifted 3×3 mesh, and the Coulomb kernel cut off across the vacuum. The PAW files are Ta_pv, Al_GW and Cl_GW. Each energy is the difference of two self-consistent total energies, with and without the hole (ΔSCF). The hole is spherical and has no spin, and the rest of the core is frozen. The runs have no spin. The electron goes to the Fermi level. Our own classical correction, for a charge and its mirror image with the calculated dipole, takes out the repulsion of the hole's periodic images. Charges are Bader's, from critic2, and count the hole's own. They're only a rough guide to a shift, since a hole makes its atom's basin swell, and the border between two atoms of one element moves easily. So a species' gain of Bader electrons overstates what the hole draws from the slab, most of all where its atom is bonded to the surface. A bond here is a distance within about 0.4 Å of the sum of two covalent radii.", "scale": "The calculation gives only differences, so each functional is made to match one measured line of each element, which no shift depends on: Al 2p3/2 at 72.7 eV from the Fermi level in aluminium (as given by Preobrajenski et al., 2021); Cl 2p3/2 at 207.39 eV in HCl gas (as given by Beach, 1985); Ta 4f7/2 at 21.6 eV from the Fermi level in tantalum (as given by the X-Ray Data Booklet).", "known_errors": "Our lab check was on faces of metals, clean and with atoms or small molecules. r²SCAN missed 19 measured shifts of the substrate's own top atoms by 0.07 eV on average, or 20% of their mean size (RPBE by 0.06 eV and PBEsol by 0.06 eV), and by 0.1 at most, and had the right sign in 15 of the 15 of 0.2 eV or more. It missed 34 binding energies by 0.20 eV on average, or 0.05% (RPBE by 0.26 eV and PBEsol by 0.27 eV), and by 0.7 at most. In a change of those from one species or surface to another it missed by 0.29 eV, or 23% of the changes' mean size. That met our own marks. It had no case like this one, with such a species on this sort of substrate, so these values' errors may be larger. The scale of Al is set in a metallic crystal, and carries over to other materials less well. On such scales r²SCAN's binding energies of gases were off from measurements by -0.1 to +0.1 eV for Sn, -1.2 to -0.3 eV for Ti, -1.1 to -0.3 eV for Cr, +0.3 to +0.4 eV for Fe and +0.2 to +0.9 eV for Co (at most 0.3%), and no other element was tested. A distance between such a line and another element's has that error too, and shifts between like compounds should be surer. On the molecules by which we chose the PAW files, r²SCAN's shifts differed on average from those of all-electron PySCF, whose whole core relaxes, by 0.15 eV for Al (6%; 6 molecules; 0.09 eV in the final-state part alone), 0.09 eV for Cl (3%; 7 molecules; 0.03 eV in the final-state part alone) and 0.19 eV for Ta (6%; 3 molecules; 0.07 eV in the final-state part alone). In tests on Al, Cu or Ru, a line moved by 0.02 eV on average and 0.07 at most with the holes twice as far apart, at the same coverage (6 holes, in PBEsol); by 0.01 eV on average and 0.02 at most with a finer k-mesh (6 holes, in PBEsol); by 0.04 eV on average and 0.14 at most with a cutoff of 600 eV and exact projectors (6 holes, in r²SCAN). At the top of a tall species the holes' distance moved one by 0.11 eV. No thicker slab of a metal was tested. No shift of a surface species from a free molecule was checked against measurements, and such a one also has the error of the face's vacuum level. The lines are for this coverage, and include the field of the species in the other cells. In three PBEsol tests outside metals, a quarter of the coverage moved a line by 0.14 to 0.37 eV, or 14 to 27% of the species' change to the vacuum level. A line also depends on its structure: bonds 0.02 Å shorter moved one molecule's Hf 4f by 0.22 eV.", "doubts_on_the_structure": ["Each line's atom is described by its bonds in the structure that was used."], "substrate": {"about": "Its own lines are of a hole in a supercell of 64 atoms of the bulk crystal, at the slab's calculated lattice. The scales' crystals have lattices of their own, so even a pure metal's line can differ a little from the one that sets its scale.", "binding_energy_eV": {"Ta 4f7/2": {"r²SCAN": 21.57, "RPBE": 21.57, "PBEsol": 21.57}}, "clean_face's_work_function_eV": {"r²SCAN": 4.89, "RPBE": 4.66, "PBEsol": 4.88}, "work_function_with_the_species_in_r²SCAN_eV": 5.04}, "lines": [{"line": "Al 2p3/2", "atom": "Al1", "which_is": "Al in AlCl2, bonded to 2 Cl, and to 3 Ta of the surface", "atoms_like_it_with_itself": 1, "bond_lengths_ang": {"Cl": [2.1, 2.34], "surface Ta": [2.7, 2.86, 3.05]}, "height_over_the_clean_face's_outermost_heavy_atom_ang": 2.3, "binding_energy_eV": {"r²SCAN": 73.36, "RPBE": 73.36, "PBEsol": 73.37}, "shifts": [{"from": "free AlCl3's Al bonded to 3 Cl", "eV": {"r²SCAN": -4.39, "RPBE": -4.37, "PBEsol": -4.16}, "initial-state_part_in_r²SCAN_eV": -1.0, "final-state_part_in_r²SCAN_eV": -3.39}], "in_r²SCAN": {"bader_charge_without_and_with_the_hole_e": [1.12, 0.57], "species'_gain_of_bader_electrons_with_the_hole": 1.34, "correction_for_the_hole's_images_already_included_eV": 0.0}}, {"line": "Cl 2p3/2", "atom": "Cl2", "which_is": "Cl, bonded to 3 Ta of the surface", "atoms_like_it_with_itself": 1, "bond_lengths_ang": {"surface Ta": [2.54, 2.54, 2.67]}, "height_over_the_clean_face's_outermost_heavy_atom_ang": 1.8, "binding_energy_eV": {"r²SCAN": 199.73, "RPBE": 199.75, "PBEsol": 199.76}, "shifts": [{"from": "free AlCl3's Cl bonded to Al", "eV": {"r²SCAN": -1.81, "RPBE": -1.94, "PBEsol": -1.8}, "initial-state_part_in_r²SCAN_eV": 1.5, "final-state_part_in_r²SCAN_eV": -3.31}], "in_r²SCAN": {"bader_charge_without_and_with_the_hole_e": [-0.73, -0.17], "species'_gain_of_bader_electrons_with_the_hole": 0.49, "correction_for_the_hole's_images_already_included_eV": 0.0}}, {"line": "Cl 2p3/2", "atom": "Cl3", "which_is": "Cl in AlCl2, bonded to Al, and to Ta of the surface", "atoms_like_it_with_itself": 1, "bond_lengths_ang": {"Al": [2.34], "surface Ta": [2.5]}, "height_over_the_clean_face's_outermost_heavy_atom_ang": 2.7, "binding_energy_eV": {"r²SCAN": 198.97, "RPBE": 198.99, "PBEsol": 199.0}, "shifts": [{"from": "free AlCl3's Cl bonded to Al", "eV": {"r²SCAN": -2.57, "RPBE": -2.69, "PBEsol": -2.56}, "initial-state_part_in_r²SCAN_eV": 0.62, "final-state_part_in_r²SCAN_eV": -3.19}], "in_r²SCAN": {"bader_charge_without_and_with_the_hole_e": [-0.77, -0.14], "species'_gain_of_bader_electrons_with_the_hole": 0.6, "correction_for_the_hole's_images_already_included_eV": -0.01}}, {"line": "Cl 2p3/2", "atom": "Cl4", "which_is": "Cl in AlCl2, bonded to Al", "atoms_like_it_with_itself": 1, "bond_lengths_ang": {"Al": [2.1]}, "height_over_the_clean_face's_outermost_heavy_atom_ang": 4.2, "doubt": "The hole draws much of an electron from the slab, although it lies over 4 Å above the surface. That state may be weak in a spectrum, whose main line would then lie higher.", "binding_energy_eV": {"r²SCAN": 198.74, "RPBE": 198.79, "PBEsol": 198.77}, "shifts": [{"from": "free AlCl3's Cl bonded to Al", "eV": {"r²SCAN": -2.8, "RPBE": -2.89, "PBEsol": -2.79}, "initial-state_part_in_r²SCAN_eV": -0.58, "final-state_part_in_r²SCAN_eV": -2.22}], "in_r²SCAN": {"bader_charge_without_and_with_the_hole_e": [-0.8, -0.06], "species'_gain_of_bader_electrons_with_the_hole": 0.76, "correction_for_the_hole's_images_already_included_eV": -0.11}}, {"line": "Ta 4f7/2", "atom": "Ta5", "which_is": "surface Ta bonded to 10 Ta, and to Cl and Al of the species", "atoms_like_it_with_itself": 2, "bond_lengths_ang": {"Ta": "2.80 to 3.32", "species Cl": [2.67], "species Al": [3.05]}, "height_over_the_clean_face's_outermost_heavy_atom_ang": 0.1, "binding_energy_eV": {"r²SCAN": 22.08, "RPBE": 22.06, "PBEsol": 22.06}, "shifts": [{"from": "the substrate's own line", "eV": {"r²SCAN": 0.51, "RPBE": 0.49, "PBEsol": 0.5}, "initial-state_part_in_r²SCAN_eV": 0.6, "final-state_part_in_r²SCAN_eV": -0.09}], "in_r²SCAN": {"bader_charge_without_and_with_the_hole_e": [0.16, -0.59], "range_of_the_like_atoms'_initial-state_shifts_from_this_one_eV": [0.0, 0.16], "correction_for_the_hole's_images_already_included_eV": 0.0}}, {"line": "Ta 4f7/2", "atom": "Ta6", "which_is": "surface Ta bonded to 10 Ta, and to Cl of the species", "atoms_like_it_with_itself": 2, "bond_lengths_ang": {"Ta": "2.77 to 3.48", "species Cl": [2.54]}, "height_over_the_clean_face's_outermost_heavy_atom_ang": 0.0, "binding_energy_eV": {"r²SCAN": 22.09, "RPBE": 22.05, "PBEsol": 22.06}, "shifts": [{"from": "the substrate's own line", "eV": {"r²SCAN": 0.52, "RPBE": 0.49, "PBEsol": 0.49}, "initial-state_part_in_r²SCAN_eV": 0.63, "final-state_part_in_r²SCAN_eV": -0.11}], "in_r²SCAN": {"bader_charge_without_and_with_the_hole_e": [0.08, -0.6], "correction_for_the_hole's_images_already_included_eV": 0.0}}, {"line": "Ta 4f7/2", "atom": "Ta7", "which_is": "surface Ta bonded to 10 Ta, and to Al of the species", "atoms_like_it_with_itself": 1, "bond_lengths_ang": {"Ta": "2.75 to 3.30", "species Al": [2.7]}, "height_over_the_clean_face's_outermost_heavy_atom_ang": 0.0, "binding_energy_eV": {"r²SCAN": 21.73, "RPBE": 21.72, "PBEsol": 21.72}, "shifts": [{"from": "the substrate's own line", "eV": {"r²SCAN": 0.16, "RPBE": 0.15, "PBEsol": 0.15}, "initial-state_part_in_r²SCAN_eV": 0.2, "final-state_part_in_r²SCAN_eV": -0.04}], "in_r²SCAN": {"bader_charge_without_and_with_the_hole_e": [-0.18, -0.99], "correction_for_the_hole's_images_already_included_eV": 0.0}}], "agreement_of_the_functionals": {"shifts_whose_sign_they_agree_on": 7, "shifts_whose_sign_they_disagree_on": 0, "their_mean_span": "0.10 eV, or 5% of the shifts' mean size"}, "clean_face's_top_atoms'_binding_energies_in_r²SCAN_eV": ["Ta bonded to 10 Ta, 0.0 Å deep: 21.91", "Ta bonded to 14 Ta, 2.2 Å deep: 21.58"], "structure": {"about": "In Å, with z along the outward normal. The atoms with lines are numbered, and the rest of the species and the slab's nearest atoms follow.", "cell_ang": [[11.41, 0.0, 0.0], [-3.803, 10.757, 0.0], [0.0, 0.0, 22.0]], "atoms": ["Al1 0.00 0.00 0.00", "Cl2 -3.49 2.04 -0.46", "Cl3 -0.94 -2.11 0.42", "Cl4 0.24 0.76 1.94", "Ta5 -1.85 0.91 -2.24", "Ta6 -2.84 3.72 -2.26", "Ta7 0.95 0.93 -2.34", "Ta -0.96 -1.74 -2.06", "Ta -4.85 0.89 -2.26", "Ta -0.03 -0.41 -4.53", "Ta -3.82 6.31 -2.34", "Ta -1.93 4.99 -4.56", "Ta 1.88 2.30 -4.58", "Ta -0.98 2.28 -4.53", "Ta -2.87 -0.40 -4.53", "Ta -0.01 3.61 -2.30", "Ta 3.78 0.94 -2.29", "Ta -3.83 2.29 -4.50", "Ta 1.90 -1.74 -2.30", "Ta -5.78 3.65 -2.31", "Ta -0.96 6.29 -2.30", "Ta 2.83 -0.40 -4.55", "Ta -4.78 4.97 -4.54", "Ta 2.81 3.65 -2.32", "Ta -3.83 -1.76 -2.35"]}, "run_times": ["the ground state of a slab in VASP, in PBEsol and then RPBE and then r²SCAN (68 atoms): 2,249 s on 16 vCPUs (Intel Xeon).", "a core hole of a slab in VASP, in PBEsol and then RPBE and then r²SCAN, 7 runs (68 atoms): 1,592 to 3,213 s each on 16 vCPUs (AMD EPYC, Intel Xeon)."]}